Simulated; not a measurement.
{"molecule": "ScCl2(NEtMe)", "what": "The cross section and rate for the ionisation of dichloro(ethylmethylamido)scandium by electrons, with its polarisability, in the gas", "formula": "C3H8Cl2NSc", "ligands": {"NEtMe": "ethylmethylamido"}, "about": "Each species is calculated as one molecule in vacuum, in its lowest form found. Molecules are chosen to fill series, and some have never been made.", "series": ["The ions of MCl2(NEtMe), in the gas", "The ions of ScCl2X, in the gas"], "method": {"structure": "The lowest form found of the neutral, a singlet, from starts that the learned potential OrbMol-v2 proposed. It was relaxed in ωB97X-D3(BJ), in PySCF.", "cross_section": "The binary-encounter-Bethe (BEB) model of Kim and Rudd (Phys. Rev. A 50, 3954), a formula with no fitted constant, on the binding and kinetic energies of Hartree–Fock orbitals from PySCF 2.15.1. Those are in def2-TZVP. The level with the largest share (99%) of the orbital that ωB97X-D3(BJ)'s ion lacks is moved to ωB97M-V's vertical ionisation energy, as is any that lies above that, and the others keep Hartree–Fock's energies, which are often too deep. The rates depend strongly on those levels, so they're rougher than the peak. It's the total over all the ions that a collision gives, but leaves out excitation followed by autoionisation. Orbitals of like energies are listed together. Atoms beyond Ne have that basis uncontracted, and SBKJC core potentials, after Huo and Kim (Chem. Phys. Lett. 319, 576). Ionisation from those cores is left out.", "on_G₀W₀'s_levels": "The same sum, on ωB97X-D3(BJ)'s orbitals in that basis, with their binding energies from PySCF's G₀W₀ (density-fitted, by analytic continuation), and with no level moved. Each estimates a band of the photoelectron spectrum, without spin–orbit coupling, though beyond about 20 eV a real band often breaks up into satellites. Levels that DFT puts deeper than 40 eV only keep DFT's energies, and are marked so. A level's make-up is Löwdin's, in the free atoms' orbitals.", "dipole_and_polarisability": "ωB97M-V without its VV10 term, in PySCF, with all electrons in x2c-TZVPPall and diffuse functions. The polarisability is the electronic part alone, from the dipole in small static fields."}, "checks_against_measurements": ["On 1 measured peak cross section of a transition metal's compound, BEB on Hartree–Fock's levels is off by 0.30 Å² (2.0%), but that is too few to judge. BEB on G₀W₀'s levels is off by 9.7%.", "The rates, and the cross sections away from the peak, aren't checked.", "On 23 measured first photoelectron bands of transition metals' compounds (mostly closed shells), G₀W₀ is off by a mean of 0.25 eV (2.6%) and at most 0.7 eV, which passes the limit of 5% that was set beforehand. Their deeper levels aren't checked.", "On 16 measured polarisabilities (of hydrides, halides, three metallocenes and OsO4), ωB97M-V is off by a mean of 0.31 Å³ (3.6%), which passes the limit of 6% that was set beforehand, as do its trends. It had no case like this one, so this counts as unchecked."], "vertical_ionisation_energy_eV": {"ωB97M-V": 8.77, "PBE0-D3(BJ)": 8.63, "r²SCAN-D4": 8.56, "B2GP-PLYP-D3(BJ)": 8.81, "CCSD(T)": 8.89}, "Hartree–Fock_orbitals_[binding_eV,kinetic_eV,electrons]": [[9.9, 41.1, 2, "moved to the ionisation energy"], [12.0, 32.4, 2], [12.2, 23.0, 4], [12.4, 22.3, 2], [12.9, 31.4, 2], [13.0, 26.9, 2], [13.6, 28.6, 4], [14.2, 31.2, 2], [15.0, 28.2, 2], [15.3, 32.3, 2], [16.3, 30.0, 2], [17.3, 28.9, 2], [17.8, 27.0, 2], [21.8, 38.1, 2], [24.7, 37.5, 2], [27.5, 37.3, 2], [28.5, 15.6, 4], [32.3, 46.4, 2], [45.4, 56.7, 6], [73.1, 32.5, 2], [306.1, 436.0, 6], [422.9, 601.9, 2]], "BEB_cross_section_Å²": {"10 eV": 0.191, "12 eV": 0.504, "15 eV": 2.48, "20 eV": 6.97, "30 eV": 13.2, "50 eV": 18.3, "70 eV": 19.4, "100 eV": 18.9, "200 eV": 15.0, "500 eV": 8.75, "1000 eV": 5.3}, "its_peak": {"eV": 74, "Å²": 19.4}, "BEB_rate_coefficient_for_Maxwellian_electrons_m³_per_s": {"kT = 2 eV": {"value": 4.3e-16, "with_the_methods'_highest_and_lowest_ionisation_energies": [4.1e-16, 4.6e-16]}, "kT = 3 eV": {"value": 3.6e-15, "with_the_methods'_highest_and_lowest_ionisation_energies": [3.5e-15, 3.7e-15]}, "kT = 5 eV": {"value": 2.4e-14, "with_the_methods'_highest_and_lowest_ionisation_energies": [2.4e-14, 2.5e-14]}, "kT = 10 eV": {"value": 1.3e-13, "with_the_methods'_highest_and_lowest_ionisation_energies": [1.3e-13, 1.3e-13]}}, "on_G₀W₀'s_levels": {"G₀W₀_levels_[binding_eV,kinetic_eV,electrons,make-up]": [[9.1, 43.9, 2, "62% N 2p"], [11.2, 34.8, 2, "50% Cl 3p, 21% N 2p"], [11.5, 23.3, 4, "94% Cl 3p"], [11.6, 23.1, 2, "88% Cl 3p"], [11.9, 32.2, 2, "46% Cl 3p"], [12.0, 28.3, 2, "87% Cl 3p"], [12.5, 27.6, 2, "74% Cl 3p"], [12.9, 31.3, 2, "41% C 2p, 32% H 1s"], [13.5, 31.9, 2, "58% C 2p, 32% H 1s"], [14.3, 29.1, 2, "62% C 2p, 34% H 1s"], [14.4, 32.7, 2, "55% C 2p, 25% H 1s"], [15.2, 30.9, 2, "55% C 2p, 22% H 1s"], [16.1, 30.1, 2, "53% C 2p, 21% N 2p"], [16.5, 27.1, 2, "55% C 2p, 24% H 1s"], [19.6, 39.0, 2, "32% H 1s, 27% C 2p"], [22.1, 38.6, 2, "37% C 2s, 31% H 1s"], [23.8, 15.8, 4, "90% Cl 3s"], [24.2, 38.4, 2, "53% C 2s, 26% H 1s"], [27.6, 47.0, 2, "39% N 2s, 29% C 2s"], [39.4, 56.0, 6, "98% Sc 3p"], [62.5, 32.2, 2, "98% Sc 3s", "DFT's"], [280.2, 435.5, 6, "99% C 1s", "DFT's"], [392.0, 601.4, 2, "100% N 1s", "DFT's"]], "BEB_cross_section_Å²": {"10 eV": 0.121, "12 eV": 0.647, "15 eV": 3.39, "20 eV": 8.46, "30 eV": 15.4, "50 eV": 20.8, "70 eV": 21.8, "100 eV": 21.0, "200 eV": 16.5, "500 eV": 9.59, "1000 eV": 5.79}, "its_peak": {"eV": 72, "Å²": 21.8}, "BEB_rate_coefficient_for_Maxwellian_electrons_m³_per_s": {"kT = 2 eV": 5.2e-16, "kT = 3 eV": 4.4e-15, "kT = 5 eV": 3e-14, "kT = 10 eV": 1.5e-13}, "agreement": "Its first level, at 9.10 eV, is 4% above ωB97M-V's vertical ionisation energy. Its peak is 12% above that on Hartree–Fock's levels, and its rate at kT = 3 eV is 24% above theirs."}, "in_ωB97M-V": {"dipole_moment_D": 3.4, "mean_polarisability_Å³": 16.4}, "atoms_in_ωB97X-D3(BJ)_Å": "Sc 0.000 0.000 0.000; Cl -0.171 -2.021 1.114; Cl -1.359 1.849 0.291; C 3.755 -0.762 -1.127; C 2.315 -0.946 -1.607; N 1.431 0.173 -1.282; C 1.706 1.397 -2.023; H 4.238 0.105 -1.603; H 4.357 -1.653 -1.368; H 3.783 -0.615 -0.036; H 2.303 -1.115 -2.701; H 1.900 -1.859 -1.148; H 1.666 1.220 -3.114; H 2.699 1.817 -1.785; H 0.955 2.166 -1.779", "run_times": ["ωB97X-D3(BJ) relaxations of a neutral species, with its vibrations, and its single points in four functionals and with spin–orbit coupling, and its ions at that structure, its Hartree–Fock orbitals and its dipole in small fields, in PySCF (15 atoms): 830 s on 8 vCPUs (AMD EPYC).", "ωB97X-D3(BJ) single points of a neutral and its cation, with the neutral's Hartree–Fock orbitals and G0W0 levels, in PySCF (15 atoms): 163 s on 8 vCPUs (AMD EPYC)."]}